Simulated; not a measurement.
{"formula": "Rb3Y3PuS8", "space_group": "R-3m", "property": "effective masses", "method": {"name": "r²SCAN+rVV10 without spin–orbit coupling or phonons, as the bare bands' conductivity masses, averaged over each edge's carriers at 300 K", "program": "The DFT code and BoltzTraP2 26.3.1", "known_error": "We have no test on magnets or on bands as narrow as its electrons', whose masses depend strongly on the functional, and whose real carriers often hop as small polarons."}, "notes": ["A carrier's mass is the harmonic mean over directions.", "The distance to the next band is the least at one k-point, among the states within 0.1 eV of the edge.", "The masses are averaged over magnetic domains.", "A density-of-states mass is that of one band with both spins which would hold as many carriers.", "The moments are held in their order, which a real crystal may have lost at 300 K. Another order, even of nearly the same energy, can halve or double a heavy mass.", "Values are capped at 50 mₑ. A heavier mass is only rough, and the interpolation's noise can make it far too light.", "In reality an actinide's 5f bands are much changed by spin–orbit coupling and by correlation, which are left out, so the figures for any edge that is made of them are only a rough guide.", "Coordinates of k are in the reciprocal axes of the conventional cell.", "The remaining notes are on the crystal's structure and ground state.", "A partly filled 5f shell has several states in r²SCAN, and a calculation can end in one that is up to 0.1 eV per atom above the lowest, with another gap and another ranking of the magnetic orders.", "r²SCAN puts the filled 5f levels of plutonium too high and the empty ones too low, so the real gap may be much wider than r²SCAN's.", "r²SCAN+rVV10 can choose the wrong magnetic order, or give one to a crystal that really has none."], "caution": "Some of these results are doubtful; see the notes after them.", "values": {"electron_mass_mₑ": 10, "electron_masses_by_direction_mₑ": {"in the ab plane": 6.8, "along c": "over 50"}, "electron_density_of_states_mass_mₑ": 6.6, "effective_density_of_conduction_states_at_300_K_per_cm3": 4.2e+20, "conduction_bottom_at": "zone-boundary point k = (0, 0.5, 1)", "distance_to_the_next_conduction_band_of_its_spin_eV": 0.09, "distance_to_the_conduction_bottom_of_the_other_spin_eV": 1.15, "hole_mass_mₑ": 2.1, "hole_masses_by_direction_mₑ": {"in the ab plane": 1.5, "along c": 11}, "hole_density_of_states_mass_mₑ": 2.1, "effective_density_of_valence_states_at_300_K_per_cm3": 7.5e+19, "valence_top_at": "Γ", "distance_to_the_next_valence_band_of_its_spin_eV": 0.0, "distance_to_the_valence_top_of_the_other_spin_eV": 0.47}, "structure": {"cell": {"a": 8.03, "c": 23.124}, "sites": [["Rb", "9d", 0.5, 0, 0.5], ["Y", "9e", 0.5, 0, 0], ["Pu", "3a", 0, 0, 0], ["S", "6c", 0, 0, 0.2692], ["S", "18h", 0.1641, 0.8359, 0.0629]], "relaxed_in": "r²SCAN+rVV10", "starting_structure": "a calculated one from the Alexandria database"}, "ground_state": {"method": "r²SCAN+rVV10", "program": "dft", "energy_above_hull_meV_per_atom": 16, "magnetic_order": "ferromagnetic", "kind_of_order_is_decided_in_this_method": false}, "notes_on_the_results": {"notes": ["Electrons, whose edge lies at the zone-boundary point k = (0, 0.5, 1): 6.75 mₑ in the ab plane and 220 along c, with a harmonic mean of 9.98. Their density-of-states mass, that of one band with both spins which would hold as many carriers as all their valleys do, is 6.58 mₑ. At the edge's own wavevector, the next band of its spin lies 0.16 eV higher. Among the states within 0.1 eV of the edge, that vertical distance falls to about 0.09 eV. The other spin's edge lies about 1.15 eV higher.", "The gap of these bands, 0.85 eV, is well under HSE06's, 2.01, so their edges may be other states than the real ones, or have other shapes.", "The remaining notes are on the crystal's structure and ground state.", "The ground state's moments on plutonium are the spins alone, without the orbital moments that spin–orbit coupling brings. The real moments on plutonium, and their order, may be quite different, or they may vanish.", "The magnetic order is undecided, since the lowest states are too close to rank with confidence.", "The gap depends on the order: in r²SCAN+rVV10 and on the same k-points, another state, with opposed spins and no net moment, has a gap that is 0.14 eV wider."]}, "run_times": {"this_property": ["r²SCAN+rVV10 single point with band energies, 5 runs (15 atoms, 96 k-points, spin-polarised): from 2.4 min (bands at 39 k-points) to 3.1 min (bands at 261 k-points) on 16 vCPUs (Intel Xeon), summing to 13 min.", "BoltzTraP2, band interpolation and Boltzmann transport (15 atoms, 8 bands, 543 irreducible k-points): 4 s on 4 vCPUs (AMD EPYC).", "Together these used 3.5 vCPU-hours."]}}